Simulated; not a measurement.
{"series": "CH3C(CH)(CH2)NH2*, on the clean faces of conductors", "what_changes": "the face", "about": "These values are gathered from the members' own records, and the series may have further members that aren't given here. A pair of members is compared in the methods that have both. The methods disagree on it if two put it in opposite orders, each by more than any stated margin, and it's otherwise too close to tell if one is within that margin. Signs are counted likewise. A percentage is null where the mean size is within the margin. Agreement between methods doesn't show that they're right.", "quantities": [{"quantity": "the energy of 4 CH4(g) + NH3(g) → CH3C(CH)(CH2)NH2* + 5.5 H2(g), in eV", "methods_and_checks": ["Plane-wave PAW DFT. rev-vdW-DF2 made the structures and vibrations, from starts that learned potentials proposed, and r²SCAN+rVV10, optB88-vdW and RPBE are single points on those structures. optB88-vdW is close kin to rev-vdW-DF2, so their agreement shows little, and RPBE has no dispersion, so it binds large fragments too weakly. A star marks what is adsorbed. Each fragment is alone in its cell on a clean face, where a film that grows is crowded and rough. Energies are electronic, with no zero-point energy unless they say so. Against 9 binding energies of H, O and small molecules on Ru, Rh and Ir, derived from measurements, the mean absolute error was 0.33 eV (29% of the mean size) in rev-vdW-DF2, 0.49 (43%) in r²SCAN+rVV10, 0.33 (29%) in optB88-vdW and 0.29 (25%) in RPBE. In rev-vdW-DF2, all of them were too strong. RPBE's error is mostly that of NH₃ and two alkanes, which it binds too weakly or not at all. In rev-vdW-DF2, 7 differences between them of over 0.2 eV (0.61 on average) were 25% off, and 100% had the right sign. So rev-vdW-DF2 missed our pass mark (0.2 eV and 25%, with differences under 50% off and 85% right in sign). Trends between faces are barely tested. No measured case had a halogen, a precursor or a large ligand, or was on Mo or a compound."], "members": [{"member": "Pt(111)", "rev-vdW-DF2": 2.69, "r²SCAN+rVV10": 2.78, "optB88-vdW": 2.75, "RPBE": 4.8}, {"member": "β-Mo₂N(001)", "rev-vdW-DF2": 1.87, "r²SCAN+rVV10": 2.14, "optB88-vdW": 1.86, "RPBE": 3.99}], "agreement": {"margin": 0.05, "all methods but RPBE": {"on_each_member's_sign": {"agree": 2, "disagree": 0}, "on_each_pair's_order": {"agree": 1, "disagree": 0}}, "all methods": {"on_each_member's_sign": {"agree": 2, "disagree": 0}, "on_each_pair's_order": {"agree": 1, "disagree": 0}}, "r²SCAN+rVV10 against rev-vdW-DF2": {"on_each_member's_sign": {"agree": 2, "disagree": 0}, "on_each_pair's_order": {"agree": 1, "disagree": 0}, "mean_difference": 0.18, "mean_absolute_difference_as_percent_of_the_mean_size": 7.9, "mean_absolute_difference_in_changes_between_members_as_percent_of_their_mean_size": 22.0}, "optB88-vdW against rev-vdW-DF2": {"on_each_member's_sign": {"agree": 2, "disagree": 0}, "on_each_pair's_order": {"agree": 1, "disagree": 0}, "mean_difference": 0.025, "mean_absolute_difference_as_percent_of_the_mean_size": 1.5, "mean_absolute_difference_in_changes_between_members_as_percent_of_their_mean_size": 8.5}, "RPBE against rev-vdW-DF2": {"on_each_member's_sign": {"agree": 2, "disagree": 0}, "on_each_pair's_order": {"agree": 1, "disagree": 0}, "mean_difference": 2.12, "mean_absolute_difference_as_percent_of_the_mean_size": 92.8, "mean_absolute_difference_in_changes_between_members_as_percent_of_their_mean_size": 1.2}}}]}